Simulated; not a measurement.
{"reaction": "SiH3(NEtMe) → SiH4 + MeN=CHMe", "what": "β-Hydride elimination from NEtMe in (ethylmethylamino)silane, in the gas", "ligands": {"NEtMe": "ethylmethylamido"}, "about": "Each species is calculated as one uncharged molecule in vacuum, in its lowest form found, whatever its form in a real solid, liquid or vapour. Molecules are chosen to fill series, and some have never been made.", "series": ["β-Hydride elimination from NEtMe in MH3(NEtMe), in the gas", "β-Hydride elimination from X in SiH3X, in the gas", "β-Hydride elimination from NEtMe in Si(NEtMe)Z3, in the gas"], "method": {"program": "The DFT code, in Gaussian basis sets, with all electrons and scalar relativity (X2C).", "structures": "Shapes, conformers and spins were searched with the learned potential OrbMol-v2. The lowest few of each spin were then relaxed in PBE0-D3(BJ), which also gave the harmonic vibrations. That used x2c-TZVPPall on C and H, and the energies' basis on other atoms.", "energies": "Single points on those structures, each with a search for lower electronic states, in x2c-TZVPPall (quadruple zeta from K on) with added diffuse functions, and with no counterpoise correction. Open shells are unrestricted, and so is a singlet where that lowers it. Each species has the spin that is lowest in ωB97M-V, which is the main method. ωB97M(2) is a double hybrid.", "CCSD(T)": "On restricted Hartree–Fock orbitals, in x2c-TZVPPall, plus MP2's change on going to x2c-QZVPPall with added diffuse functions. Hf to Hg instead have cc-pwCVTZ-PP and cc-pwCVQZ-PP, with core potentials. The valence is correlated, with any shells just under it, and the rest is frozen. It isn't extrapolated to a complete basis.", "thermal_terms": "An ideal gas at 1 bar, of rigid rotors with PBE0-D3(BJ)'s unscaled harmonic vibrations. The entropy of modes under about 100 cm⁻¹ is damped by Grimme's formula. Only one conformer counts, so entropies and free energies of floppy molecules are rough. All the methods share these terms, and the spin–orbit shift.", "charges_and_bond_orders": "Intrinsic charges and spin populations come from the DFT code's own form of intrinsic atomic orbitals, and bond orders are Wiberg–Mayer indices in similar orbitals.", "spin_orbit_coupling": "Only degenerate radicals' first-order lowering is counted, from their PBE0 orbitals, or for a free atom from the DFT code's built-in PBE atom."}, "check_against_measurements": "This kind of step is unchecked, as the check had no such case. On 16 measured enthalpies of reductive elimination (of H2, CH4, SiH4 or a halogen, mostly from groups 13 and 14), ωB97M-V is off by a mean of 11 kJ/mol (3.7%), and passes the marks that were set beforehand.", "check_of_the_search": "Of 139 random reactions that were searched again, with 2.5 times the effort and other random starts, 0 of 263 species and 2 of 32 saddles came out over 4 kJ/mol lower. The largest fall in a barrier was 41 kJ/mol (13%). The reaction enthalpies moved by a mean of 0.1 kJ/mol (0.04%). That leaves out 1 whose repeat hadn't ended.", "products_less_reactants": {"enthalpy_at_298_K_kJ_per_mol": {"ωB97M-V": 115.8, "PBE0-D3(BJ)": 121.7, "r²SCAN-D4": 112.6, "ωB97M(2)": 115.0, "CCSD(T)": 112.9}, "agreement": "The 5 values agree on its sign. They span 9 kJ/mol, or 8% of ωB97M-V's.", "its_parts_kJ_per_mol": {"ωB97M-V electronic energy": 134.2, "spin–orbit shift": 0.0, "PBE0-D3(BJ) zero-point energy": -22.0, "heating to 298 K": 3.6}, "PBE0-D3(BJ)_entropy_at_298_K_J_per_mol_K": 138, "ωB97M-V_Gibbs_energy_at_1_bar_kJ_per_mol": {"298 K": 75, "500 K": 46, "700 K": 17}, "D3(BJ)_dispersion's_part_of_PBE0's_value_kJ_per_mol": 12.0}, "barrier": {"path": "One step, in the reactant's spin, in which a hydrogen moves from the ligand's β carbon to the centre, through a four-membered ring. No other mechanism was searched, and one may be faster.", "search": "It's the lowest found in 16 tries with the learned potential OrbMol-v2, refined in PBE0-D3(BJ). Only the potential's own saddle, which lies close by, was followed downhill to both sides.", "check_against_measurements": "This reaction counts as unchecked, as the check had too few cases like it. A check on 9 measured activation energies (of β-hydride elimination from alkyls of B, Al and Ga, and of the decay of SiH4, Si2H6 and GeH4) missed its marks, as only 5 gave a saddle in PBE0. With ωB97M-V added for such saddles, 9 of the same cases give one, and ωB97M-V is off by a mean of 10 kJ/mol (6.3%), and most on Si2H6, whose saddle lies under its products. Its changes between like molecules are 83% off, and too few are clear for a verdict.", "from_the_separate_reactants_to_the_saddle_without_tunnelling": {"enthalpy_at_298_K_kJ_per_mol": {"ωB97M-V": 300.1, "PBE0-D3(BJ)": 287.8, "r²SCAN-D4": 277.2, "ωB97M(2)": 306.6, "CCSD(T)": 306.2}, "agreement": "The 5 values agree on its sign. They span 29 kJ/mol, or 10% of ωB97M-V's.", "its_parts_kJ_per_mol": {"ωB97M-V electronic energy": 319.3, "spin–orbit shift": 0.0, "PBE0-D3(BJ) zero-point energy": -19.0, "heating to 298 K": -0.3}, "PBE0-D3(BJ)_entropy_at_298_K_J_per_mol_K": -3, "ωB97M-V_Gibbs_energy_at_1_bar_kJ_per_mol": {"298 K": 301, "500 K": 301, "700 K": 301}, "D3(BJ)_dispersion's_part_of_PBE0's_value_kJ_per_mol": -0.8}, "saddle_in_PBE0-D3(BJ)": {"imaginary_wavenumber_cm⁻¹": 858, "breaking": [{"bond": "C–H", "length_Å": 1.967, "order": 0.22}, {"bond": "Si–N", "length_Å": 1.833, "order": 0.62}], "forming": [{"bond": "Si–H", "length_Å": 1.755, "order": 0.44}], "moving_hydrogen's_intrinsic_charge_e": -0.28, "centre's_intrinsic_charge_e": 0.66, "atoms_Å": "Si 0.000 0.000 0.000; H 0.662 -1.139 -0.695; H -0.867 0.548 -1.138; H 0.723 1.276 0.315; C -1.588 -1.962 2.982; C -1.090 -0.868 2.118; N -1.459 -0.689 0.869; C -2.438 -1.513 0.203; H -2.536 -1.653 3.436; H -1.760 -2.887 2.435; H -0.883 -2.142 3.794; H 0.744 -0.695 1.429; H -0.610 -0.044 2.622; H -2.130 -2.563 0.168; H -3.417 -1.451 0.684; H -2.534 -1.151 -0.820"}}, "rates": {"method": "Transition-state theory for this one path, with no tunnelling or recrossing. It's capped where the step or its reverse would outrun the collisions of hard spheres 5 Å across. It's the forward rate alone, in the high-pressure limit, so a small molecule at a reactor's pressure can be far slower, and a surface far faster. The rates aren't checked against measurements, and an error of 10 kJ/mol changes one 8-fold at 300 °C. The methods share their entropies, whose error can be tenfold too, and isn't in the spread.", "200 °C": {"log10_of_the_rate_per_s": {"ωB97M-V": -20.3, "PBE0-D3(BJ)": -18.9, "r²SCAN-D4": -17.7, "ωB97M(2)": -21.0, "CCSD(T)": -20.9}, "spread_across_methods_in_powers_of_ten": 3.2, "in_ωB97M-V": {"set_by": "the saddle", "ΔH_kJ_per_mol": 300, "log10_of_the_prefactor_of_exp(−ΔH/RT)_per_s": 12.9}}, "300 °C": {"log10_of_the_rate_per_s": {"ωB97M-V": -14.4, "PBE0-D3(BJ)": -13.2, "r²SCAN-D4": -12.3, "ωB97M(2)": -15.0, "CCSD(T)": -14.9}, "spread_across_methods_in_powers_of_ten": 2.7, "in_ωB97M-V": {"set_by": "the saddle", "ΔH_kJ_per_mol": 300, "log10_of_the_prefactor_of_exp(−ΔH/RT)_per_s": 13.0}}, "400 °C": {"log10_of_the_rate_per_s": {"ωB97M-V": -10.2, "PBE0-D3(BJ)": -9.3, "r²SCAN-D4": -8.4, "ωB97M(2)": -10.7, "CCSD(T)": -10.7}, "spread_across_methods_in_powers_of_ten": 2.3, "in_ωB97M-V": {"set_by": "the saddle", "ΔH_kJ_per_mol": 301, "log10_of_the_prefactor_of_exp(−ΔH/RT)_per_s": 13.1}}}, "species": [{"species": "SiH3(NEtMe)", "name": "(ethylmethylamino)silane", "formula": "C3H11NSi", "spin": "singlet", "starts_relaxed": {"by the learned potential": 24, "by DFT, until clearly higher": 3}, "in_PBE0-D3(BJ)": {"bonds_to_the_centre": [{"ligand": "H", "count": 1, "distances_Å": {"Si–H": 1.496}, "bond_order": 0.89, "relaxed_force_constant_N_per_m": 265, "ligand's_intrinsic_charge_e": -0.17}, {"ligand": "H", "count": 2, "distances_Å": {"Si–H": 1.486}, "bond_order": 0.94, "relaxed_force_constant_N_per_m": 279, "ligand's_intrinsic_charge_e": -0.14}, {"ligand": "NEtMe", "count": 1, "distances_Å": {"Si–N": 1.716}, "bond_order": 0.89, "relaxed_force_constant_N_per_m": 422, "ligand's_intrinsic_charge_e": -0.33}], "angles_degrees": {"H–Si–H": [107, 111], "H–Si–N": [108, 116]}, "centre's_charge_e": {"intrinsic": 0.78, "Bader": 2.82}, "dipole_moment_D": 1.12, "highest_filled_level_eV": -6.36, "orbital_gap_eV": 6.15, "zero_point_energy_kJ_per_mol": 356.1, "entropy_at_298_K_J_per_mol_K": 361, "strongest_harmonic_infrared_bands_[cm⁻¹,km/mol]": [[971, 323], [1238, 87], [2152, 170], [2215, 217], [2993, 72]], "atoms_Å": "Si 0.000 0.000 0.000; H 0.725 -1.274 -0.298; H -0.505 0.523 -1.296; H 0.982 0.931 0.613; C -0.967 -1.571 3.093; C -1.137 -0.176 2.508; N -1.332 -0.135 1.073; C -2.602 -0.643 0.613; H -1.845 -2.192 2.906; H -0.100 -2.073 2.658; H -0.823 -1.519 4.174; H -0.257 0.428 2.749; H -1.992 0.319 2.987; H -2.718 -1.727 0.747; H -3.422 -0.153 1.150; H -2.729 -0.429 -0.450"}}, {"species": "SiH4", "name": "silane", "formula": "H4Si", "spin": "singlet", "starts_relaxed": {"by the learned potential": 16, "by DFT, until clearly higher": 3}, "in_PBE0-D3(BJ)": {"bonds_to_the_centre": [{"ligand": "H", "count": 4, "distances_Å": {"Si–H": 1.484}, "bond_order": 0.98, "relaxed_force_constant_N_per_m": 286, "ligand's_intrinsic_charge_e": -0.11}], "angles_degrees": {"H–Si–H": [109]}, "centre's_charge_e": {"intrinsic": 0.46, "Bader": 2.68}, "dipole_moment_D": 0.0, "highest_filled_level_eV": -9.85, "orbital_gap_eV": 9.75, "zero_point_energy_kJ_per_mol": 81.3, "entropy_at_298_K_J_per_mol_K": 205, "strongest_harmonic_infrared_bands_[cm⁻¹,km/mol]": [[904, 364], [2238, 315]], "atoms_Å": "Si 0.000 0.000 0.000; H -0.189 -1.051 -1.030; H -1.316 0.583 0.359; H 0.622 -0.597 1.207; H 0.883 1.065 -0.537"}}, {"species": "MeN=CHMe", "name": "N-methylethanimine", "formula": "C3H7N", "smiles": "CC=NC", "spin": "singlet"}], "run_times": ["search over shapes, conformers and spins, with the learned potential OrbMol-v2, 3 runs (5 to 16 atoms): 9 to 33 s each on 4 vCPUs (AMD EPYC).", "PBE0-D3(BJ) relaxations and vibrations, in the DFT code, 3 runs (5 to 16 atoms): 13 to 67 s each on 4 vCPUs (AMD EPYC).", "single points in four functionals, with PBE0's charges and bond orders, in the DFT code, 4 runs (5 to 16 atoms): 12 to 123 s each on 4 vCPUs (AMD EPYC).", "CCSD(T) in a triple-zeta basis, and MP2 in a quadruple-zeta one, in the DFT code, 2 runs (16 atoms): 55 to 63 s each on 16 vCPUs (AMD EPYC).", "CCSD(T) in a triple-zeta basis, and MP2 in a quadruple-zeta one, in the DFT code (5 atoms): 3 s on 4 vCPUs (AMD EPYC).", "CCSD(T) in a triple-zeta basis, and MP2 in a quadruple-zeta one, in the DFT code (11 atoms): 12 s on 8 vCPUs (AMD EPYC).", "search for the saddle point, with the learned potential OrbMol-v2 (16 atoms): 151 s on 4 vCPUs (AMD EPYC).", "PBE0-D3(BJ) saddle search and vibrations, in the DFT code (16 atoms): 106 s on 4 vCPUs (AMD EPYC)."]}